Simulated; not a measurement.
{"step": "cyclo[C(CH2CH3)CH2CH2CH2CH]* → cyclo[C(CH2CH3)CH2CH2CHCH]* + H*", "face": "Mo(110)", "about": "Part of a network of reactions for the thermal atomic layer deposition of Mo on itself. The slab was cut from the crystal at rev-vdW-DF2's lattice (a = 3.149 Å), and is 6.7 Å thick, with its lowest 50% of atoms held. In rev-vdW-DF2's tests of this slab with Cl, CO and an adatom, a finer k-mesh than the energies' moved an energy of adsorption by up to 0.03 eV (1.5%), a wider cell (where the site was the same) by 0.02 eV (0.8%), and more held layers by 0.02 eV (0.9%), where the percentages are of those energies' mean size. ", "method": "Plane-wave PAW DFT in our DFT code. rev-vdW-DF2 made the structures and vibrations, from starts that learned potentials proposed, and r²SCAN+rVV10, optB88-vdW and RPBE are single points on those structures. optB88-vdW is close kin to rev-vdW-DF2, so their agreement shows little, and RPBE has no dispersion, so it binds large fragments too weakly. A star marks what is adsorbed. Each fragment is alone in its cell on a clean face, where a film that grows is crowded and rough. Energies are electronic, with no zero-point energy unless they say so. The slab is Mo64, with its lowest 32 atoms held, in a cell of 1.12 nm² by 25 Å, with a dipole correction. Its k-mesh is 2×2 shifted for structures and 3×3 for energies, which are extrapolated from a Gaussian smearing of 0.2 eV. Each energy had a search for lower electronic states. rev-vdW-DF2's also tested for a magnet, and the other methods have spin only where it found one. Wavenumbers are with the slab held still, so by the reduced mass the stretch of a bond to one of its atoms is too low, by up to about half where that atom is much the lighter. Reactants and products are each at their lowest found, and apart, from runs that aren't among those timed here. Free molecules and solids were relaxed in rev-vdW-DF2 too, in cells and meshes of their own, and each method has one cutoff for them and the slab. Atoms count as bonded within 1.22 times the sum of their covalent radii plus 0.1 Å, and hollows of different stacking aren't told apart.", "search": "The learned potential PET-MAD began 18 scans and 40 guesses with the bonds half made, and refined the lowest, which it also tried at 24 other places. Another learned potential climbed from 32 copies of the lowest tops. DFT tried 3 of the lowest paths, and a lower one may exist. Moves between sites and conformers are taken to be faster than the step. One calculator jumped between all these structures, which is the likely cause of any warning on its trajectory's energy.", "known_errors": ["Against 15 barriers of small molecules on Ru, Rh, Ir and NiAl, derived from measurements (three are those of functionals that match molecular beams, one of them RPBE), the mean absolute error was 0.41 eV (46% of the mean size) in rev-vdW-DF2, 0.50 (55%) in r²SCAN+rVV10, 0.35 (39%) in optB88-vdW and 0.16 (18%) in RPBE. On average rev-vdW-DF2 put the 7 from the gas 0.56 eV (77%) too low, the 5 splittings on the surface 0.29 eV (31%) too low and the 3 recombinations 0.28 eV (22%) too high. In rev-vdW-DF2, 29 differences between them of over 0.2 eV (0.87 on average) were 58% off, and 86% had the right sign. So rev-vdW-DF2 missed our pass mark (0.2 eV and 25%, with differences under 50% off and 85% right in sign). RPBE met it. Trends between faces are barely tested. No measured case had a halogen, a precursor or a large ligand, or was on Mo or a silicide.", "A random 162 steps were searched again on PET-MAD alone, about three times as hard and from another seed. In rev-vdW-DF2 its top was over 0.1 eV lower (about 14% of a typical barrier) in 24, and that much higher in 11. Only 10 of the lower ones were converged saddles that lead to the products, and those were at most 0.5 eV lower.", "As a test of the program alone, VASP made r²SCAN+rVV10 single points on the same structures for 1099 steps of smaller fragments without spin. Its barriers differed from our DFT code's by a mean 0.004 eV (0.6% of their mean size), and by at most 0.03."], "outcome": "The top is a saddle that was converged on DFT's forces, with a negative curvature along its mode. DFT relaxations from its two sides gave the structures before and after it. Those could stop at 0.05 eV/Å, so either may be a shelf and no true minimum.", "top_above_the_reactants_eV": {"rev-vdW-DF2": 0.34, "r²SCAN+rVV10": 0.35, "optB88-vdW": 0.42, "RPBE": 0.47, "range": "0.13 eV, 33% of their mean size (0.08 eV without RPBE)"}, "top_above_the_free_molecule_eV": {"rev-vdW-DF2": -1.37, "r²SCAN+rVV10": -1.62, "optB88-vdW": -1.2, "RPBE": 0.51, "range": "2.13 eV, 181% of their mean size (0.42 eV without RPBE)", "signs": "differ, but only by RPBE's"}, "reaction_energy_eV": {"rev-vdW-DF2": -0.52, "r²SCAN+rVV10": -0.59, "optB88-vdW": -0.44, "RPBE": -0.34, "range": "0.25 eV, 53% of their mean size (0.15 eV without RPBE)", "signs": "agree"}, "rates": {"about": "By transition-state theory, at kT/h over the highest in free energy of the top and the two sides, with no tunnelling, diffusion or count of equivalent paths. Where two fragments meet, a constant is per site, and is to be multiplied by both coverages. The adsorbate's atoms vibrate harmonically on a rigid slab, with imaginary modes and those under 50 cm⁻¹ raised to that, which understates the entropy of what is loosely bound.", "°C": [200, 300, 400], "forward": {"rev-vdW-DF2_zero_point_change_to_the_top_eV": -0.14, "rev-vdW-DF2_prefactor_over_the_top_at_300_°C_per_s": "7.1e+12", "log10_rate_constant_per_s": {"rev-vdW-DF2": [10.6, 11.1, 11.4], "r²SCAN+rVV10": [10.5, 11.0, 11.3], "optB88-vdW": [9.8, 10.4, 10.8], "RPBE": [9.3, 9.9, 10.4], "range": [1.3, 1.2, 1.0], "range_without_RPBE": [0.8, 0.7, 0.6]}}, "backward": {"rev-vdW-DF2_zero_point_change_to_the_top_eV": 0.04, "rev-vdW-DF2_prefactor_over_the_top_at_300_°C_per_s": "8.8e+12", "log10_rate_constant_per_s": {"rev-vdW-DF2": [3.4, 5.1, 6.3], "r²SCAN+rVV10": [2.5, 4.3, 5.6], "optB88-vdW": [3.3, 5.0, 6.2], "RPBE": [3.9, 5.5, 6.7], "range": [1.4, 1.2, 1.1], "range_without_RPBE": [0.9, 0.8, 0.7]}}, "from_the_gas": {"about": "Of an ideal gas that is trapped at every collision, and then either leaves or takes this step, on 15 sites a nm².", "collisions_per_site_and_s_at_10_Pa": [8200.0, 7500.0, 6900.0], "log10_chance_per_collision": {"rev-vdW-DF2": [0.0, 0.0, 0.0], "r²SCAN+rVV10": [0.0, 0.0, 0.0], "optB88-vdW": [0.0, 0.0, 0.0], "RPBE": [-9.2, -8.5, -8.0], "range": [9.2, 8.5, 8.0], "range_without_RPBE": [0.0, 0.0, 0.0]}}}, "in_rev-vdW-DF2": {"apart": {"cyclo[C(CH2CH3)CH2CH2CH2CH]*": "H to 1 Mo (×3); C to 1 Mo (×2); C to 3 Mo", "cyclo[C(CH2CH3)CH2CH2CHCH]*": "C to 1 Mo (×2); C to 2 Mo (×2); H to 1 Mo", "H*": "H to 3 Mo"}, "along_the_path": {"before": {"eV_against_the_top_on_the_structures_mesh": -0.15, "parting_C11–H12_Å": 1.18, "bonded": "C to 2 Mo (×2); C to 1 Mo (×2); H to 1 Mo (×2)"}, "top": {"eV_against_the_top_on_the_structures_mesh": 0.0, "parting_C11–H12_Å": 1.53, "bonded": "C to 2 Mo (×2); C to 1 Mo (×2); H to 1 Mo (×2)"}, "after": {"eV_against_the_top_on_the_structures_mesh": -0.28, "parting_C11–H12_Å": 2.28, "bonded": "C to 2 Mo (×2); C to 1 Mo (×2); H to 3 Mo; H to 1 Mo"}}, "at_the_top": {"bonds_to_the_slab_Å": {"C8–Mo(s)": [2.4, 2.45], "C9–Mo(s)": [2.38, 2.4], "C11–Mo(s)": [2.35], "H12–Mo(s)": [1.81], "C17–Mo(s)": [2.5], "H19–Mo(s)": [1.96]}, "own_bonds_Å": {"C1–C5": 1.52, "C5–C8": 1.54, "C8–C9": 1.51, "C9–C11": 1.47, "C11–C14": 1.52, "C8–C17": 1.53, "C14–C17": 1.54, "C17–H19": 1.18}, "bader_charge_e": -0.9, "bader_charges_e": {"C1": 0.01, "C5": 0.05, "C8": -0.28, "C9": -0.3, "C11": -0.12, "C14": 0.04, "C17": -0.06}, "work_function_eV": {"clean": 4.84, "with_it": 3.77}, "d_band_centre_of_the_bonded_atoms_when_clean_eV": -0.21, "largest_move_of_a_slab_atom_Å": 0.13, "wavenumbers_cm-1": "829i 77 104 107 123 158 188 232 250 315 322 373 441 503 531 646 660 728 744 788 855 885 926 939 972 998 1020 1046 1062 1069 1108 1155 1174 1201 1230 1241 1272 1285 1301 1336 1389 1415 1422 1440 1560 1666 2057 2698 2860 2876 2910 2929 2962 2979 2991 3012 3030", "structure_Å": "C1 0.00 0.00 3.11; H2 -0.65 -0.05 2.20; H3 -0.72 0.09 3.94; H4 0.51 -0.97 3.21; C5 0.95 1.19 3.07; H6 1.34 1.37 4.09; H7 0.38 2.10 2.80; C8 2.16 1.06 2.14; C9 3.03 2.29 2.08; H10 2.63 3.23 2.48; C11 4.41 1.95 2.45; H12 5.56 1.84 1.43; H13 4.95 2.72 3.01; C14 4.41 0.55 3.05; H15 5.30 -0.05 2.80; H16 4.37 0.64 4.15; C17 3.10 -0.08 2.55; H18 2.62 -0.73 3.31; H19 3.39 -0.91 1.77; Mo(s) 2.55 -0.28 0.12; Mo(s) 1.66 2.24 0.11; Mo(s) 4.39 2.29 0.12"}}, "notes": ["No barrier was sought between the gas and its adsorbed state."], "run_times": ["a search for a fragment's poses with the learned potential PET-MAD (83 atoms): 602 s on 16 vCPUs (Intel Xeon).", "a search for a step's saddles with the learned potential PET-MAD (83 atoms): 540 s on 16 vCPUs (Intel Xeon).", "rev-vdW-DF2 search for a saddle and its ends in our DFT code, with the learned potential PET-MAD choosing the steps (83 atoms): 879 s on 16 vCPUs (Intel Xeon).", "rev-vdW-DF2 relaxation of a slab in our DFT code (64 atoms): 29 s on 16 vCPUs (AMD EPYC).", "rev-vdW-DF2 single point on a slab in our DFT code, with a search for lower electronic states, 3 runs (64 to 83 atoms): 20 to 311 s each on 16 vCPUs (AMD EPYC).", "r²SCAN+rVV10 single point on a slab in our DFT code, with a search for lower electronic states, 2 runs (64 to 83 atoms): 166 to 382 s each on 16 vCPUs (AMD EPYC, Intel Xeon).", "optB88-vdW single point on a slab in our DFT code, with a search for lower electronic states, 2 runs (64 to 83 atoms): 41 to 88 s each on 16 vCPUs (AMD EPYC, Intel Xeon).", "RPBE single point on a slab in our DFT code, with a search for lower electronic states, 2 runs (64 to 83 atoms): 45 to 62 s each on 16 vCPUs (AMD EPYC, Intel Xeon).", "searches for saddles and their ends with a learned potential, and not DFT (83 atoms): 5 s on one shared H100.", "rev-vdW-DF2 force constants of an adsorbate by finite differences in our DFT code, 4 runs (83 atoms): 340 to 1,486 s each on 16 vCPUs (AMD EPYC, Intel Xeon)."]}